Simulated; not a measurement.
{"formula": "PSeBr", "space_group": "P2_1/c", "property": "spin–orbit splittings at the band edges", "method": {"name": "r²SCAN with spin–orbit coupling", "program": "dft", "known_error": "In our tests on 11 semiconductors with no atom heavier than tellurium, r²SCAN's split-off energies were typically 5% under the measured ones (in Carrier and Wei, arXiv:cond-mat/0403409), while its gaps are usually too narrow, and its spin splittings have had only one test against measurement (Sakano et al., arXiv:1205.3005)."}, "notes": ["The bands, and so the gap, were made self-consistent with spin–orbit coupling, with no atom moved.", "The crystal has an inversion, which with time reversal keeps every level twofold, so no band's spins are split.", "Coordinates of k are in the reciprocal axes of the conventional cell.", "The remaining notes are on the crystal's structure and ground state.", "The gap in r²SCAN+rVV10 is typically 20 to 30% too narrow, by our tests."], "caution": "The crystal's structure or ground state is in some doubt; see the notes after the results.", "values": {"r²SCAN_gap_without_the_coupling_eV": 1.94, "r²SCAN_gap_with_the_coupling_eV": 1.92, "valence_top_at": "Γ", "conduction_bottom_at": "zone-boundary point k = (0.5, 0, 0)", "valence_spin_splitting_meV": 0, "valence_spin_splitting_coefficient_α_eV_Å": 0, "conduction_spin_splitting_meV": 0, "conduction_spin_splitting_coefficient_α_eV_Å": 0}, "structure": {"cell": {"a": 8.525, "b": 4.321, "c": 12.028, "beta": 131.69}, "sites": [["P", "4e", 0.2153, 0.3132, 0.3682], ["Se", "4e", 0.0883, 0.543, 0.6856], ["Br", "4e", 0.3436, 0.0349, 0.5769]], "relaxed_in": "r²SCAN+rVV10", "starting_structure": "a calculated one, made by putting other elements into a structure from the Materials Project or the Crystallography Open Database and relaxing it with the learned potential PET-OMat"}, "ground_state": {"method": "r²SCAN+rVV10", "program": "dft", "energy_above_hull_meV_per_atom": 17, "magnetic_order": "none"}, "notes_on_the_results": {"notes": ["Without the coupling, neither edge is a threefold level that lies clear of the other bands, so no split-off energy is given.", "The remaining notes are on the crystal's structure and ground state.", "The crystal's relaxation moved far from the starting structure."]}, "run_times": {"this_property": ["r²SCAN single point, 2 runs (12 atoms): 9 s (36 k-points) and 22 s (108 k-points) on 4 vCPUs (Intel Xeon).", "r²SCAN single point with band energies (12 atoms, 36 k-points, bands at 86 k-points): 14 s on 16 vCPUs (Intel Xeon).", "r²SCAN single point with band energies (12 atoms, 36 k-points, bands at 21 k-points): 18 s on 4 vCPUs (Intel Xeon).", "r²SCAN+SOC single point with band energies (12 atoms, 36 k-points, with a search for the band edges over many further k-points): 14 s on 16 vCPUs (Intel Xeon).", "Together these used 11 vCPU-minutes."]}}